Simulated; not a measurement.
{"formula": "Cs2TlCoF6", "space_group": "Immm", "property": "altermagnetism and spin splitting", "method": {"name": "r²SCAN+U (U = 2.3 eV on Co)", "program": "dft", "known_error": "Its classing of a given order agreed with a second analysis for all 137 antiferromagnets in our tests, so it is as sure as the calculated order and structure."}, "notes": ["These values belong to the calculated collinear order, which may well not be the real one, and another order would have others.", "The values leave out spin–orbit coupling.", "The remaining notes are on the crystal's structure and ground state.", "In our tests on five chlorides and bromides, the gap in r²SCAN with a U was up to 1.5 eV too narrow. We have tested no fluoride, whose gap may be several eV too narrow.", "r²SCAN+U can choose the wrong magnetic order, or give one to a crystal that really has none.", "With a U, an order of the d orbitals can distort a crystal far more than it really does."], "values": {"is_altermagnet": false, "largest_spin_moment_within_a_sphere_μB": 3.13}, "structure": {"cell": {"a": 6.451, "b": 6.485, "c": 9.201}, "sites": [["Cs", "4i", 0, 0, 0.2504], ["Tl", "2b", 0, 0.5, 0.5], ["Co", "2d", 0.5, 0, 0.5], ["F", "4j", 0.5, 0, 0.2877], ["F", "8n", 0.2066, 0.2878, 0]], "relaxed_in": "r²SCAN+U (U = 2.3 eV on Co)", "starting_structure": "a calculated one from the Materials Project"}, "ground_state": {"method": "r²SCAN+U", "program": "dft", "energy_above_hull_meV_per_atom": 21, "magnetic_order": "antiferromagnetic"}, "notes_on_the_results": {"notes": ["In the calculated order, spins are opposed in all of the Co–Co pairs at 6.45 Å and in 2/5 at 6.49 Å. The real crystal's pattern can be another.", "It isn't an altermagnet, since a translation takes one spin's atoms to the other's, which makes the two spins' bands the same at every k-point. None of the orders that were searched is one.", "The remaining notes are on the crystal's structure and ground state.", "The crystal's structure is within 0.1 Å of space group Fm-3m.", "The crystal's relaxation began in space group Fm-3m with 10 atoms in the primitive cell, and didn't keep that symmetry."]}}